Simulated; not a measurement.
{"material": "amorphous SiO₂/largely crystalline HfO₂ with an oxide layer of Rb, at 10.9×10¹⁴ cations/cm²", "family": "thinner and thicker dipole layers between amorphous silica and largely crystalline hafnia", "design": {"dopant": "Rb", "codopant": null, "share": 50, "cations": 12}, "added_cations_1e14_per_cm2": {"Rb": 10.88}, "method": "Learned potentials made this structure. NEP89 quenched the two films, and PET-MAD relaxed them, and then, with every mass set to 25 u, melted the middle of the stack at 5000 K, held it at 3200 K for 4.5 ps, cooled it to 1400 K in 9 ps and then to 100 K, and relaxed it. r²SCAN at 500 eV (PAW, Γ point, dipole correction) then relaxed it for up to 12 steps, towards 0.12 eV/Å. Atoms tagged 0 stayed where the potentials put them, and those tagged 2 moved as one body. The undoped stacks' and crystalline oxides' values were calculated beforehand in the DFT code, with the same PAW files. A threshold shift is the vacuum step of a blank, which is the same stack with a layer of HfO₂, less this stack's. The blank's layer has as many cations as this one. What HSE06 adds to the blank is taken from a blank with eight. No cell was tested for whether bonds still join the silica to the hafnia.", "check_against_measurements": "At this dose the method failed its check. With La, Al and Y, mean shifts from the blank were 0.37 V off, where predicting no shift gives 0.29, though the three came out in the measured order. From the stack with no layer, which wasn't the check's zero, they were 0.20 V off. The measured values were interpolated or scaled from other doses, and the other elements and quantities are unchecked at this one. No measured shift was compared for Rb.", "limits": "There is no silicon channel, gate metal or fixed charge, and the layer was put at the interface by hand. The potentials have no explicit long-range electrostatics. PET-MAD's energies favour large dipoles more than r²SCAN's do, so it probably exaggerates differences between layers. The slab's free faces can set its gap. The melt's height is fixed by an assumed volume for each oxide, which the added thickness mostly repeats.", "note": "This is one small glass. Its step scatters from glass to glass by 0.6 to 1.2 V, depending on the layer, so only the mean of many is a prediction. A state's shares are as the DFT code divides it among the atoms, and another division would give other shares.", "zero_of_the_shifts": "The blank only adds HfO₂ to HfO₂, which should shift nothing, yet its vacuum step lies 0.41 ± 0.05 V from that of the stack with no layer, for an unknown cause. So the zero of these shifts is unsure by about that much, and those from the blank were mostly more negative than the measured ones.", "threshold_shift_of_all_cells_V": {"mean": -2.973, "standard_error": 0.124, "cells": 98, "mean_from_the_stack_with_no_layer": -2.576}, "r2SCAN": {"vacuum_step_hafnia_less_silica_eV": 1.292, "slab_gap_eV": 2.634, "highest_filled_state_shares": {"Si": 0.0, "O": 0.93, "Hf": 0.04, "Rb": 0.03}, "lowest_empty_state_shares": {"Si": 0.29, "O": 0.68, "Hf": 0.0, "Rb": 0.04}, "threshold_shift_V": -3.017, "largest_force_left_eV_per_angstrom": 0.109, "dopants": {"Rb": {"effective_coordination_number": 4.9, "oxygen_bond_angstrom": 2.847, "share_of_its_oxygens_on_Si": 0.57, "share_of_its_oxygens_on_Hf": 0.45}}, "Si_O_Si_bridges": 44, "oxygens_on_one_Si": 8, "O_O_bonds": 0}, "structure_from_the_learned_potentials": {"cell_angstrom": [10.5, 10.5, 31.0], "elements": "Si Si O O O O Si Si O Si Si Si O O Si O O O O O Si Si Si O Si Si O O Si Si O Si O O O O O Si Si O O O O O O O O O O O Si O Si O O O Si O O O Si O O O O O O O O Si Si O O O O O O O O Hf Hf O Hf Hf O O Hf O O Hf Hf O O O Hf O O O O O O O Hf O O Hf Hf Hf Hf O O Hf Hf O O O Hf Hf O O O O O O Hf O O Hf Hf O O O O Hf O O Hf O O O Hf O Hf O O Rb Rb O Rb Rb O Rb Rb O O O Rb Rb Rb Rb Rb Rb", "tags": "010100010111011111010101011000001110111100011011101101011010000110011010122222112222222112211212121211111112222112212221112122121212211111221111111111111111111111", "positions_angstrom": [[0.085, 1.847, 6.408], [1.439, 7.478, 10.185], [5.733, 1.923, 9.071], [0.227, 0.813, 10.386], [9.48, 2.924, 5.777], [9.494, 8.159, 6.348], [8.336, 3.964, 6.404], [0.067, 9.783, 9.825], [6.788, 7.422, 6.119], [3.155, 3.723, 11.344], [6.873, 2.176, 10.316], [1.3, 0.341, 14.804], [6.843, 3.628, 5.83], [2.949, 3.858, 15.508], [3.888, 6.723, 11.275], [2.079, 1.686, 14.124], [6.533, 5.52, 12.491], [9.154, 8.95, 10.138], [8.656, 5.58, 6.3], [5.922, 6.38, 14.856], [0.212, 9.227, 6.7], [0.256, 2.328, 11.094], [4.4, 2.756, 8.676], [10.006, 2.234, 12.522], [8.275, 7.118, 6.78], [9.002, 7.304, 9.782], [1.212, 9.02, 10.653], [4.267, 8.167, 5.337], [3.259, 9.254, 6.087], [3.869, 7.798, 8.456], [1.657, 8.867, 5.976], [5.261, 3.991, 6.09], [0.908, 4.073, 13.792], [8.221, 6.31, 10.748], [4.576, 7.16, 12.637], [4.216, 2.88, 5.466], [6.504, 1.296, 11.558], [9.2, 1.962, 16.06], [7.764, 4.997, 11.618], [1.67, 3.05, 11.279], [1.594, 2.156, 5.859], [10.28, 0.24, 6.212], [2.362, 7.375, 8.883], [4.531, 7.65, 9.986], [0.84, 9.89, 13.637], [8.092, 7.309, 8.4], [8.265, 1.647, 9.52], [3.754, 2.861, 10.128], [7.22, 3.769, 10.686], [3.715, 9.208, 7.658], [9.892, 3.56, 13.515], [6.929, 8.23, 13.118], [5.203, 6.975, 6.016], [8.974, 4.591, 12.651], [8.313, 3.641, 7.985], [8.082, 0.99, 19.947], [6.129, 6.901, 13.375], [0.012, 2.103, 8.01], [0.039, 6.77, 9.787], [4.516, 6.73, 7.456], [3.172, 1.799, 6.136], [5.078, 5.465, 5.391], [3.427, 1.845, 7.747], [3.463, 3.544, 12.922], [10.029, 3.428, 10.131], [3.462, 0.288, 5.58], [4.916, 3.97, 7.703], [2.281, 6.976, 11.455], [10.449, 1.015, 15.598], [9.313, 2.744, 8.878], [2.34, 3.291, 14.184], [0.502, 9.185, 8.318], [8.333, 2.565, 22.009], [4.338, 4.315, 23.85], [1.862, 2.56, 25.608], [4.671, 6.065, 25.662], [9.921, 2.558, 25.662], [1.862, 6.062, 25.609], [6.073, 9.947, 17.371], [9.38, 6.319, 20.138], [3.228, 9.562, 24.135], [7.111, 9.564, 25.606], [5.816, 7.811, 25.236], [0.564, 4.307, 25.237], [4.338, 0.813, 23.851], [1.811, 7.813, 23.649], [0.564, 7.808, 25.236], [2.549, 7.2, 19.651], [7.712, 1.295, 15.909], [0.567, 0.808, 25.238], [8.479, 9.561, 24.135], [9.253, 2.379, 17.62], [5.668, 4.506, 20.2], [9.591, 0.809, 23.85], [7.281, 0.759, 17.893], [7.061, 7.808, 23.649], [2.518, 9.51, 21.882], [1.862, 9.56, 25.608], [8.339, 9.681, 21.984], [7.112, 6.064, 25.609], [7.932, 6.102, 21.962], [5.793, 9.797, 21.274], [7.092, 4.228, 21.532], [3.132, 4.164, 19.811], [4.749, 6.252, 17.95], [1.773, 7.574, 21.411], [1.708, 4.231, 21.393], [3.227, 6.064, 24.135], [5.814, 0.811, 25.237], [4.67, 9.561, 25.662], [7.109, 2.56, 25.607], [4.486, 2.657, 20.159], [9.263, 9.654, 20.014], [9.922, 6.059, 25.66], [1.811, 4.311, 23.652], [8.832, 9.855, 18.12], [8.478, 2.558, 24.136], [8.478, 6.059, 24.135], [4.668, 2.565, 25.663], [5.259, 7.142, 20.891], [3.076, 2.616, 22.012], [9.604, 6.315, 18.273], [9.588, 4.307, 23.851], [5.78, 2.454, 21.692], [3.228, 2.564, 24.135], [7.061, 0.81, 23.651], [0.514, 2.551, 21.855], [5.813, 4.312, 25.238], [9.708, 2.545, 20.302], [7.058, 4.313, 23.652], [0.449, 5.877, 21.413], [1.811, 0.814, 23.65], [9.589, 7.81, 23.848], [6.774, 8.035, 21.566], [8.516, 4.309, 20.116], [2.964, 5.948, 22.004], [6.93, 0.826, 21.606], [5.774, 1.97, 18.765], [4.34, 7.813, 23.848], [9.921, 9.559, 25.662], [1.874, 0.922, 21.464], [0.068, 8.194, 20.435], [4.186, 5.973, 19.717], [7.995, 7.911, 19.992], [0.242, 0.614, 20.205], [3.466, 6.649, 15.564], [0.337, 8.489, 16.912], [3.818, 5.147, 10.901], [6.469, 9.666, 9.753], [8.622, 10.257, 13.145], [2.29, 10.215, 15.895], [4.125, 9.372, 19.01], [1.313, 5.058, 17.547], [9.179, 3.214, 14.928], [3.119, 1.176, 19.935], [0.607, 3.748, 19.686], [3.074, 10.44, 12.067], [7.213, 7.591, 17.116], [5.899, 3.536, 14.457], [5.184, 10.057, 14.953], [1.891, 1.831, 17.647], [7.051, 4.406, 17.728]]}, "structure_after_r2SCAN": {"cell_angstrom": [10.5, 10.5, 31.0], "elements": "Si Si O O O O Si Si O Si Si Si O O Si O O O O O Si Si Si O Si Si O O Si Si O Si O O O O O Si Si O O O O O O O O O O O Si O Si O O O Si O O O Si O O O O O O O O Si Si O O O O O O O O Hf Hf O Hf Hf O O Hf O O Hf Hf O O O Hf O O O O O O O Hf O O Hf Hf Hf Hf O O Hf Hf O O O Hf Hf O O O O O O Hf O O Hf Hf O O O O Hf O O Hf O O O Hf O Hf O O Rb Rb O Rb Rb O Rb Rb O O O Rb Rb Rb Rb Rb Rb", "tags": "010100010111011111010101011000001110111100011011101101011010000110011010122222112222222112211212121211111112222112212221112122121212211111221111111111111111111111", "positions_angstrom": [[0.085, 1.847, 6.408], [1.428, 7.472, 10.18], [5.733, 1.923, 9.071], [0.218, 0.814, 10.366], [9.48, 2.924, 5.777], [9.494, 8.159, 6.348], [8.336, 3.964, 6.404], [0.072, 9.778, 9.836], [6.788, 7.422, 6.119], [3.144, 3.734, 11.325], [6.86, 2.217, 10.315], [1.304, 0.402, 14.737], [6.843, 3.628, 5.83], [2.958, 4.026, 15.461], [3.85, 6.712, 11.256], [2.141, 1.779, 14.177], [6.505, 5.567, 12.474], [9.167, 8.946, 10.141], [8.656, 5.58, 6.3], [6.002, 6.694, 14.78], [0.212, 9.227, 6.7], [0.249, 2.322, 11.091], [4.4, 2.756, 8.676], [9.973, 2.264, 12.499], [8.275, 7.118, 6.78], [8.997, 7.313, 9.779], [1.23, 9.016, 10.644], [4.267, 8.167, 5.337], [3.259, 9.254, 6.087], [3.869, 7.798, 8.456], [1.657, 8.867, 5.976], [5.261, 3.991, 6.09], [0.902, 4.115, 13.722], [8.21, 6.328, 10.736], [4.53, 7.172, 12.607], [4.216, 2.88, 5.466], [6.474, 1.414, 11.602], [9.208, 2.014, 16.005], [7.735, 5.028, 11.609], [1.682, 3.004, 11.268], [1.594, 2.156, 5.859], [10.28, 0.24, 6.212], [2.362, 7.375, 8.883], [4.51, 7.643, 9.98], [0.888, 10.085, 13.453], [8.092, 7.309, 8.4], [8.258, 1.673, 9.54], [3.743, 2.865, 10.113], [7.2, 3.824, 10.641], [3.715, 9.208, 7.658], [9.882, 3.603, 13.479], [6.893, 8.308, 12.743], [5.203, 6.975, 6.016], [8.958, 4.631, 12.619], [8.313, 3.641, 7.985], [8.104, 1.056, 19.895], [6.126, 7.028, 13.249], [0.012, 2.103, 8.01], [0.03, 6.77, 9.764], [4.516, 6.73, 7.456], [3.172, 1.799, 6.136], [5.078, 5.465, 5.391], [3.427, 1.845, 7.747], [3.456, 3.609, 12.897], [10.054, 3.433, 10.112], [3.462, 0.288, 5.58], [4.916, 3.97, 7.703], [2.24, 6.927, 11.444], [10.443, 1.074, 15.492], [9.313, 2.744, 8.878], [2.344, 3.386, 14.174], [0.502, 9.185, 8.318], [8.344, 2.607, 21.969], [4.354, 4.365, 23.8], [1.877, 2.61, 25.558], [4.686, 6.115, 25.612], [9.936, 2.608, 25.613], [1.877, 6.112, 25.559], [6.106, 10.008, 17.312], [9.394, 6.367, 20.135], [3.243, 9.612, 24.085], [7.126, 9.613, 25.557], [5.831, 7.861, 25.187], [0.579, 4.357, 25.188], [4.353, 0.863, 23.801], [1.826, 7.862, 23.6], [0.578, 7.858, 25.186], [2.571, 7.274, 19.564], [7.726, 1.346, 15.85], [0.582, 0.858, 25.188], [8.494, 9.611, 24.085], [9.296, 2.437, 17.549], [5.677, 4.565, 20.168], [9.606, 0.859, 23.8], [7.312, 0.815, 17.853], [7.076, 7.858, 23.6], [2.538, 9.559, 21.809], [1.877, 9.61, 25.558], [8.363, 9.736, 21.932], [7.128, 6.113, 25.56], [7.948, 6.155, 21.9], [5.833, 9.848, 21.207], [7.105, 4.27, 21.493], [3.146, 4.227, 19.73], [4.839, 6.286, 17.885], [1.805, 7.625, 21.352], [1.74, 4.277, 21.348], [3.242, 6.114, 24.085], [5.828, 0.861, 25.188], [4.685, 9.611, 25.612], [7.124, 2.61, 25.557], [4.498, 2.723, 20.1], [9.269, 9.704, 19.992], [9.936, 6.109, 25.61], [1.826, 4.361, 23.602], [8.869, 9.918, 18.081], [8.493, 2.608, 24.086], [8.493, 6.109, 24.085], [4.683, 2.614, 25.613], [5.288, 7.21, 20.804], [3.107, 2.673, 21.941], [9.605, 6.336, 18.267], [9.604, 4.357, 23.801], [5.796, 2.494, 21.62], [3.243, 2.613, 24.085], [7.076, 0.86, 23.601], [0.539, 2.601, 21.836], [5.828, 4.362, 25.189], [9.738, 2.577, 20.308], [7.073, 4.362, 23.602], [0.482, 5.934, 21.367], [1.826, 0.863, 23.6], [9.604, 7.86, 23.798], [6.791, 8.08, 21.525], [8.541, 4.347, 20.099], [2.994, 5.997, 21.925], [6.951, 0.88, 21.571], [5.795, 2.036, 18.702], [4.354, 7.863, 23.798], [9.936, 9.608, 25.612], [1.906, 0.968, 21.411], [0.101, 8.254, 20.37], [4.217, 6.026, 19.642], [8.02, 7.966, 19.952], [0.267, 0.65, 20.174], [3.529, 6.828, 15.624], [0.742, 8.553, 17.463], [3.8, 5.148, 10.835], [6.47, 9.536, 10.392], [8.655, 10.267, 13.362], [2.253, 10.208, 15.819], [4.206, 9.436, 19.032], [1.278, 5.078, 17.502], [9.174, 3.284, 14.892], [3.129, 1.233, 19.862], [0.625, 3.775, 19.653], [3.081, 10.62, 11.981], [7.332, 7.679, 17.101], [5.826, 3.784, 14.607], [5.095, 10.195, 14.975], [1.862, 1.869, 17.615], [7.167, 4.504, 17.746]]}, "run_times": ["melt and quench of 2 cells with the learned potential PET-MAD, 64 runs (162 atoms): 3,650 to 7,437 s each on 4 vCPUs (AMD EPYC).", "r²SCAN relaxation, 106 runs (162 atoms): 187 to 972 s each on 16 vCPUs (AMD EPYC, Intel Xeon).", "HSE06 single point, 4 runs (162 atoms): 448 to 1,031 s each on 16 vCPUs (AMD EPYC, Intel Xeon).", "r²SCAN relaxation (162 atoms): 435 s on 16 vCPUs (AMD EPYC)."]}